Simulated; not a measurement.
{"formula": "BaNb3O7N", "space_group": "Cm", "property": "electric field gradients and quadrupole couplings", "method": {"name": "r²SCAN", "program": "dft", "known_error": "In our tests on 74 crystals, 83 quadrupole couplings of various elements lay typically 10% from the measured ones, and within 25% four times in five, though small ones can be far off."}, "notes": ["The gradients are for atoms at rest. Vzz is the tensor's principal value of largest size. A coupling is the size of eQVzz/h, for the isotope's tabulated quadrupole moment Q (Stone, IAEA, INDC(NDS)-0833, 2021). A site's number counts its element's sites in the structure's order.", "The remaining notes are on the crystal's structure and ground state.", "The gap in r²SCAN is typically 20 to 30% too narrow, by our tests."], "caution": "Some of these results are doubtful; see the notes after them.", "structure": {"cell": {"a": 20.874, "b": 3.834, "c": 8.97, "beta": 91.07}, "sites": [["Ba", "2a", 0, 0, 0], ["Ba", "2a", 0.036, 0, 0.5052], ["Nb", "2a", 0.2568, 0, 0.9912], ["Nb", "2a", 0.384, 0, 0.3087], ["Nb", "2a", 0.3892, 0, 0.6798], ["Nb", "2a", 0.6476, 0, 0.193], ["Nb", "2a", 0.6493, 0, 0.8138], ["Nb", "2a", 0.7759, 0, 0.5043], ["O", "2a", 0.1662, 0, 0.1679], ["O", "2a", 0.303, 0, 0.503], ["O", "2a", 0.3083, 0, 0.1646], ["O", "2a", 0.3148, 0, 0.8473], ["O", "2a", 0.4479, 0, 0.1756], ["O", "2a", 0.453, 0, 0.8198], ["O", "2a", 0.5815, 0, 0.6849], ["O", "2a", 0.5819, 0, 0.3195], ["O", "2a", 0.5958, 0, 0.0066], ["O", "2a", 0.7195, 0, 0.6536], ["O", "2a", 0.7199, 0, 0.3461], ["O", "2a", 0.7289, 0, 0.0124], ["O", "2a", 0.8607, 0, 0.343], ["O", "2a", 0.8608, 0, 0.6594], ["N", "2a", 0.1726, 0, 0.8495], ["N", "2a", 0.4362, 0, 0.4995]], "relaxed_in": "r²SCAN", "starting_structure": "a calculated one from the Materials Project"}, "values": {"sites": {"Ba1": {"Vzz_1e21_V_per_m2": -14.7, "asymmetry": 0.33, "isotope": "137Ba", "quadrupole_coupling_size_MHz": 83.7, "highest_NQR_line_MHz": 42.6}, "Ba2": {"Vzz_1e21_V_per_m2": -15.2, "asymmetry": 0.29, "isotope": "137Ba", "quadrupole_coupling_size_MHz": 86.8, "highest_NQR_line_MHz": 44.0}, "Nb1": {"Vzz_1e21_V_per_m2": -11.7, "asymmetry": 0.26, "Vzz_axis": "towards a neighbouring O", "isotope": "93Nb", "quadrupole_coupling_size_MHz": 90.4, "highest_NQR_line_MHz": 15.0}, "Nb2": {"Vzz_1e21_V_per_m2": -10.0, "asymmetry": 0.55, "Vzz_axis": "along its bonds to N and O", "isotope": "93Nb", "quadrupole_coupling_size_MHz": 77.4, "highest_NQR_line_MHz": 12.6}, "Nb3": {"Vzz_1e21_V_per_m2": -7.95, "asymmetry": 0.47, "Vzz_axis": "towards a neighbouring N", "isotope": "93Nb", "quadrupole_coupling_size_MHz": 61.5, "highest_NQR_line_MHz": 10.1}, "Nb4": {"Vzz_1e21_V_per_m2": 6.37, "asymmetry": 0.04, "Vzz_axis": "towards a neighbouring O", "isotope": "93Nb", "quadrupole_coupling_size_MHz": 49.3, "highest_NQR_line_MHz": 8.21}, "Nb5": {"Vzz_1e21_V_per_m2": -13.3, "asymmetry": 0.04, "Vzz_axis": "along b", "isotope": "93Nb", "quadrupole_coupling_size_MHz": 103, "highest_NQR_line_MHz": 17.1}, "Nb6": {"Vzz_1e21_V_per_m2": -1.87, "asymmetry": 0.13, "Vzz_axis": "at 60° to its shortest bond (to O)", "isotope": "93Nb", "quadrupole_coupling_size_MHz": 14.4, "highest_NQR_line_MHz": 2.4}, "O1": {"Vzz_1e21_V_per_m2": 2.71, "asymmetry": 0.72, "isotope": "17O", "quadrupole_coupling_size_MHz": 1.68, "highest_NQR_line_MHz": 0.464}, "O2": {"Vzz_1e21_V_per_m2": 3.32, "asymmetry": 0.25, "isotope": "17O", "quadrupole_coupling_size_MHz": 2.05, "highest_NQR_line_MHz": 0.609}, "O3": {"Vzz_1e21_V_per_m2": -2.57, "asymmetry": 0.38, "isotope": "17O", "quadrupole_coupling_size_MHz": 1.59, "highest_NQR_line_MHz": 0.464}, "O4": {"Vzz_1e21_V_per_m2": -1.89, "asymmetry": 0.04, "isotope": "17O", "quadrupole_coupling_size_MHz": 1.17, "highest_NQR_line_MHz": 0.351}, "O5": {"Vzz_1e21_V_per_m2": 2.4, "asymmetry": 0.26, "isotope": "17O", "quadrupole_coupling_size_MHz": 1.48, "highest_NQR_line_MHz": 0.439}, "O6": {"Vzz_1e21_V_per_m2": 2.95, "asymmetry": 0.31, "isotope": "17O", "quadrupole_coupling_size_MHz": 1.83, "highest_NQR_line_MHz": 0.539}, "O7": {"Vzz_1e21_V_per_m2": -1.93, "asymmetry": 0.9, "isotope": "17O", "quadrupole_coupling_size_MHz": 1.19, "highest_NQR_line_MHz": 0.321}, "O8": {"Vzz_1e21_V_per_m2": -2.27, "asymmetry": 0.37, "isotope": "17O", "quadrupole_coupling_size_MHz": 1.41, "highest_NQR_line_MHz": 0.412}, "O9": {"Vzz_1e21_V_per_m2": -1.41, "asymmetry": 0.54, "isotope": "17O", "quadrupole_coupling_size_MHz": 0.871, "highest_NQR_line_MHz": 0.249}, "O10": {"Vzz_1e21_V_per_m2": -1.67, "asymmetry": 0.19, "isotope": "17O", "quadrupole_coupling_size_MHz": 1.04, "highest_NQR_line_MHz": 0.309}, "O11": {"Vzz_1e21_V_per_m2": -2.17, "asymmetry": 0.17, "isotope": "17O", "quadrupole_coupling_size_MHz": 1.34, "highest_NQR_line_MHz": 0.401}, "O12": {"Vzz_1e21_V_per_m2": 2.75, "asymmetry": 0.71, "isotope": "17O", "quadrupole_coupling_size_MHz": 1.7, "highest_NQR_line_MHz": 0.472}, "O13": {"Vzz_1e21_V_per_m2": -4.19, "asymmetry": 0.68, "isotope": "17O", "quadrupole_coupling_size_MHz": 2.59, "highest_NQR_line_MHz": 0.723}, "O14": {"Vzz_1e21_V_per_m2": -4.66, "asymmetry": 0.57, "isotope": "17O", "quadrupole_coupling_size_MHz": 2.89, "highest_NQR_line_MHz": 0.82}, "N1": {"Vzz_1e21_V_per_m2": 1.83, "asymmetry": 0.71, "isotope": "14N", "quadrupole_coupling_size_MHz": 0.905, "highest_NQR_line_MHz": 0.84}, "N2": {"Vzz_1e21_V_per_m2": -2.74, "asymmetry": 0.84, "isotope": "14N", "quadrupole_coupling_size_MHz": 1.35, "highest_NQR_line_MHz": 1.3}}}, "ground_state": {"method": "r²SCAN", "program": "dft", "energy_above_hull_meV_per_atom": 90, "magnetic_order": "none"}, "notes_on_the_results": {"notes": ["By Löwdin's projections, Nb1's d orbitals hold 3.09 electrons, and dxy + dx²−y² − (dxz + dyz)/2 − dz² is −0.08, with z along the axis of Vzz; Nb2's d orbitals hold 3.12 electrons, and dxy + dx²−y² − (dxz + dyz)/2 − dz² is −0.09, with z along the axis of Vzz; Nb5's d orbitals hold 3.21 electrons, and dxy + dx²−y² − (dxz + dyz)/2 − dz² is −0.21, with z along the axis of Vzz. These counts move charge from anions to cations, so they compare only between sites with like neighbours, and to about 0.03 electron. A positive imbalance makes Vzz more positive, but uneven p orbitals, which aren't counted, often outweigh it.", "Where the asymmetry is near 1, Vzz's sign and axis say little.", "The remaining notes are on the crystal's structure and ground state.", "Another structure of this formula, one from the Materials Project in space group Cm too but with its atoms arranged differently, lies 5 meV per atom below the crystal."]}, "run_times": {"this_property": ["r²SCAN single point with electric field gradients (24 atoms, 120 k-points): 20 s on 16 vCPUs (AMD EPYC).", "r²SCAN single point (24 atoms, 120 k-points): 28 s on 16 vCPUs (AMD EPYC).", "Together these used 13 vCPU-minutes."]}}